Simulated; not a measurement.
{"formula": "MgIn2GeN4", "space_group": "I-42m", "property": "electric field gradients and quadrupole couplings", "method": {"name": "r²SCAN", "program": "dft", "known_error": "In our tests on 74 crystals, 83 quadrupole couplings of various elements lay typically 10% from the measured ones, and within 25% four times in five, though small ones can be far off."}, "notes": ["The gradients are for atoms at rest. Vzz is the tensor's principal value of largest size. A coupling is the size of eQVzz/h, for the isotope's tabulated quadrupole moment Q (Stone, IAEA, INDC(NDS)-0833, 2021).", "Spin–orbit coupling is left out, which can move the gradients at and beside In. In our tests it moved some heavy elements' by next to nothing, and Bi's in Bi₂Se₃ by over half.", "The remaining notes are on the crystal's structure and ground state.", "The gap in r²SCAN is typically 20 to 30% too narrow, by our tests."], "caution": "Some of these results are doubtful; see the notes after them.", "structure": {"cell": {"a": 4.838, "c": 9.295}, "sites": [["Mg", "2a", 0, 0, 0], ["In", "4d", 0, 0.5, 0.25], ["Ge", "2b", 0, 0, 0.5], ["N", "8i", 0.2295, 0.2295, 0.3891]], "relaxed_in": "r²SCAN", "starting_structure": "a calculated one from the Alexandria database"}, "values": {"sites": {"Mg": {"Vzz_1e21_V_per_m2": 2.01, "asymmetry": 0.0, "isotope": "25Mg", "quadrupole_coupling_size_MHz": 9.68, "highest_NQR_line_MHz": 2.9}, "In": {"Vzz_1e21_V_per_m2": -2.91, "asymmetry": 0.0, "Vzz_axis": "along c", "isotope": "115In", "quadrupole_coupling_size_MHz": 54.3, "highest_NQR_line_MHz": 9.05}, "Ge": {"Vzz_1e21_V_per_m2": 0.79, "asymmetry": 0.0, "isotope": "73Ge", "quadrupole_coupling_size_MHz": 3.76, "highest_NQR_line_MHz": 0.626}, "N": {"Vzz_1e21_V_per_m2": -3.18, "asymmetry": 0.99, "isotope": "14N", "quadrupole_coupling_size_MHz": 1.57, "highest_NQR_line_MHz": 1.57}}}, "ground_state": {"method": "r²SCAN", "program": "dft", "energy_above_hull_meV_per_atom": 40, "magnetic_order": "none"}, "notes_on_the_results": {"notes": ["By Löwdin's projections, In's p orbital along the axis of Vzz holds 0.49 electrons, and the two across it 0.47 each on average. These counts move charge from anions to cations, so they compare only between sites with like neighbours, and to about 0.03 electron. In our tests an imbalance of under 0.2 electron followed the gradient poorly.", "Where the asymmetry is near 1, Vzz's sign and axis say little."]}, "run_times": {"this_property": ["r²SCAN single point with electric field gradients (8 atoms, 400 k-points): 7 s on 4 vCPUs (AMD EPYC).", "r²SCAN single point (8 atoms, 400 k-points): 11 s on 4 vCPUs (AMD EPYC).", "Together these used 72 vCPU-seconds."]}}